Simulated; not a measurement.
{"formula": "La3Ni2Sn3", "space_group": "Cmcm", "property": "orbital make-up of the electronic states", "method": {"name": "r²SCAN, with Löwdin's projections of the states", "program": "our DFT code", "known_error": "In our tests on 61 crystals, our DFT code and VASP agreed within 0.05 eV on a centre and 1 point on a share nine times in ten, but another choice of orbitals often changes a share by 10 to 60% of itself, and typically moves a centre by 0.1 eV, or by 0.3 for an early metal's d and 0.7 for a metal's p."}, "notes": ["Our DFT code projects the states on free atoms' orbitals, made orthogonal by Löwdin's method, and our own script averages over energy, so counts and shares are approximate.", "A shell's centre is the mean energy of the middle 80% of its filled states, over all its element's atoms, and its marks are the means around their 10% and 90% points. Its count includes its share of the bonds, so a formally empty shell has one too.", "Energies are from the Fermi level, and states are counted down to −12 eV, or −17 for La 5d, Sn 5s and Sn 5p. A shell may have gaps between its marks, so its centre is a mean and needn't be a level. Weight in a distant band can pull a mark far out, and the centre too.", "Densities of states are of both spins, and are converged to about 5%, except beside narrow peaks and in dips. Those at the Fermi level are averaged over about 0.1 eV, so beside a steep edge they take in its tail.", "The rest of the states lies in shells that aren't named, such as most elements' outer s, or in no orbital, as between the atoms. Most metals' empty p shells aren't projected on, so their neighbours' counts and shares take in part of that weight.", "The d shell of La is wide enough to take in part of the neighbours' states, so its weight in the filled states and at the Fermi level can be too high.", "The f shell of La is empty in the free atom, so its count is mixed in from other states, and its weight in the filled states and at the Fermi level depends much on the projection.", "These states are calculated without spin–orbit coupling, which would split Sn 5p."], "values": {"filled_shells": {"La 5d": {"electrons_per_atom": 2.2, "centre_eV": -1.98, "lower_mark_eV": -6.2, "upper_mark_eV": -0.3}, "La 4f": {"electrons_per_atom": 0.2, "centre_eV": -1.3, "lower_mark_eV": -3.8, "upper_mark_eV": -0.2}, "Ni 3d": {"electrons_per_atom": 8.9, "centre_eV": -1.5, "lower_mark_eV": -2.3, "upper_mark_eV": -0.7}, "Sn 5s": {"electrons_per_atom": 1.4, "centre_eV": -7.31, "lower_mark_eV": -8.4, "upper_mark_eV": -4.6}, "Sn 5p": {"electrons_per_atom": 2.9, "centre_eV": -2.1, "lower_mark_eV": -4.1, "upper_mark_eV": -0.5}}, "states_at_the_fermi_level_per_eV_per_atom": 0.42, "mean_states_per_eV_per_atom_in_ranges_from_the_fermi_level": {"−1.5 to 0 eV": 1.38, "−0.3 to 0 eV": 0.79, "0 to 0.3 eV": 0.42, "0 to 1.5 eV": 0.65}, "shares_at_the_fermi_level_percent": {"La 5d": 42, "Ni 3d": 24, "Sn 5p": 22, "La 4f": 5, "Sn 5s": 1, "the rest": 6}, "states_at_the_fermi_level_per_eV_per_atom_of_its_element": {"La 5d": 0.47, "La 4f": 0.056, "Ni 3d": 0.39, "Sn 5s": 0.017, "Sn 5p": 0.24}}, "structure": {"cell": {"a": 4.576, "b": 11.301, "c": 15.57}, "sites": [["La", "4c", 0, 0.1323, 0.25], ["La", "8f", 0, 0.4165, 0.1082], ["Ni", "8f", 0, 0.2971, 0.6023], ["Sn", "4c", 0, 0.8309, 0.25], ["Sn", "8f", 0, 0.1357, 0.0368]], "relaxed_in": "r²SCAN", "starting_structure": "a calculated one from the Alexandria database"}, "ground_state": {"method": "r²SCAN", "program": "our DFT code", "energy_above_hull_meV_per_atom": 19, "magnetic_order": "none"}, "notes_on_the_results": {"notes": ["Within 1.5 eV of the Fermi level the density of states, per eV and atom and averaged over about 0.1 eV, is highest (2.99) at −1.40 eV. It stays above half of that from −2.08 to −1.12 eV, which reaches beyond those 1.5 eV. Within 1.5 eV of the Fermi level it is lowest (0.31) at +0.95 eV."]}, "run_times": {"this_property": ["Our DFT code, r²SCAN single point with density of states (16 atoms, 243 k-points, 1,280-point k-mesh for the density of states): 82 s on 16 vCPUs (AMD EPYC)."]}}